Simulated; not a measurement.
{"formula": "Zr5Sn2Ge2", "space_group": "Cmce", "property": "Bader charges", "method": {"name": "r²SCAN, with Bader's analysis of the density", "program": "our DFT code", "known_error": "In our tests on over 100 crystals, our DFT code's and VASP's mean charges of an element differed by 0.01 e in the median, and by about 0.3 e at most, in perchlorates, where our DFT code's match a calculation with all the electrons."}, "notes": ["Sites are numbered by element in the order of the structure's list, and are given only where an element's atoms differ by 0.05 e or more.", "A Bader charge is not an oxidation state: in a salt it's usually smaller, and in an alloy it also counts how the atoms share the space.", "Our own script averages the atoms' charges, and gives any maximum of the density on a bond between two like atoms of a non-metal or metalloid to those atoms.", "Electrons between the atoms, as in an electride, count as an atom's unless the density has a maximum there.", "The values leave out spin–orbit coupling."], "values": {"mean_charges_e": {"Zr": 1.27, "Sn": -1.49, "Ge": -1.67}, "charges_of_unlike_sites_e": {"Zr1": 1.07, "Zr2": 1.31}, "mean_basin_volumes_Å3": {"Zr": 16.5, "Sn": 31.8, "Ge": 23.5}}, "structure": {"cell": {"a": 14.331, "b": 7.393, "c": 7.299}, "sites": [["Zr", "4a", 0, 0, 0], ["Zr", "16g", 0.1255, 0.1673, 0.3307], ["Sn", "8d", 0.2108, 0, 0], ["Ge", "8f", 0, 0.13, 0.6297]], "relaxed_in": "r²SCAN", "starting_structure": "a calculated one from the Alexandria database"}, "ground_state": {"method": "r²SCAN", "program": "our DFT code", "energy_above_hull_meV_per_atom": 84, "magnetic_order": "none"}, "run_times": {"this_property": ["Our DFT code, r²SCAN single point with Bader charges (18 atoms, 256 k-points): 29 s on 16 vCPUs (Intel Xeon)."]}}